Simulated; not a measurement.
{"formula": "DyMo6Se8", "space_group": "R-3", "property": "relaxed structure and formation energy", "method": {"name": "r²SCAN", "program": "our DFT code", "known_error": "On compounds of trivalent lanthanides with 4f in the core in our tests, it missed measured volumes by 1.5% and five formation enthalpies by 0.1 eV per atom on average. Its competing phases and elements may have used any of our builds. Put on one zero, their energies agreed within 0.13 meV per atom in nine of ten, but about one magnetic run in fifty ended in another state."}, "notes": ["A learned potential took the relaxation's first steps, and DFT finished it. No distortion of lower symmetry was looked for, except any that an order of spins or orbitals brings, so the crystal may be unstable against one.", "The hull is built from a list of measured and predicted phases of these elements, in the same method. Most of those were relaxed by a learned potential and then loosely by DFT, which in a few left the potential's cell as it was.", "The states at the Fermi level are averaged over about 0.1 eV.", "A label such as Se1 counts that element's sites, in the structure's order.", "Our list of phases has no other structure of this formula, so none was compared.", "Dy is calculated as trivalent, with its 4f electrons held in the core, so their moment and levels are left out. Its PAW file is pslibrary's, regenerated with an added f projector that was set by agreement with VASP.", "Holding 4f in the core leaves false steps in formation energy from one lanthanide to the next. The energy above the hull mostly cancels these steps. A frozen 4f shell overstates the lanthanides' contraction."], "values": {"formation_energy_eV_per_atom": -0.839, "energy_above_hull_meV_per_atom": 14, "band_gap_eV": 0.0, "states_at_fermi_level_per_eV_per_atom": 0.51, "unenhanced_sommerfeld_coefficient_mJ_per_K2_per_mol_of_atoms": 1.19, "density_g_per_cm3": 7.38, "volume_Å3_per_atom": 20.54, "magnetic_order_without_4f_moments": "none", "dimensions_of_bonding": 3, "is_polar": false, "nearest_neighbours_Å": {"Mo–Se": 2.52, "Dy–Se": 2.8}, "neighbours": {"Dy": "8 Se (2 at 2.80 and 6 at 3.10 Å) [DySe₈ cube]", "Mo": "5 Se at 2.52 to 2.75 Å and 4 Mo (2 at 2.66 and 2 at 2.69 Å)", "Se1": "3 Mo at 2.52 Å and 1 Dy at 2.80 Å", "Se2": "4 Mo at 2.58 to 2.75 Å and 1 Dy at 3.10 Å"}, "lowest_mixture_of_other_formulas": [{"formula": "MoSe2", "space_group": "R3m", "share_of_atoms": 0.65, "formation_energy_eV_per_atom": -0.749, "structure_is_from": "the Materials Project"}, {"formula": "Mo", "share_of_atoms": 0.183}, {"formula": "Dy2Se3", "space_group": "Fddd", "share_of_atoms": 0.167, "formation_energy_eV_per_atom": -2.2, "structure_is_by_analogy": true}], "energy_above_that_mixture_meV_per_atom": 14}, "measured": ["Measured: band gap 0 eV (Chevrel phase, rhombohedral, a metal, no gap)."], "structure": {"cell": {"a": 9.503, "c": 11.818}, "sites": [["Dy", "3a", 0, 0, 0], ["Mo", "18f", 0.0175, 0.1695, 0.4063], ["Se", "6c", 0, 0, 0.2369], ["Se", "18f", 0.0057, 0.6267, 0.7485]], "relaxed_in": "r²SCAN", "before_relaxation": {"source": "a calculated one from the Materials Project", "space_group": "R-3", "cell": {"a": 9.531, "c": 11.889}, "sites": [["Dy", "3a", 0, 0, 0], ["Mo", "18f", 0.0178, 0.1714, 0.4052], ["Se", "6c", 0, 0, 0.2367], ["Se", "18f", 0.0064, 0.6269, 0.7494]]}}, "notes_on_the_results": {"notes": ["Through its 8 Se, Dy shares edges with 6 Mo, and corners with 18 Mo. Through its 5 Se, Mo shares edges with 1 Dy and 5 Mo, and corners with 3 Dy and 4 Mo (Mo–Se–Mo 122 to 131°).", "The formation energy is relative to hcp Dy (taken without spin, though weak 5d moments would lower that metal by about 20 meV per atom in r²SCAN with 4f frozen), bcc Mo and trigonal Se.", "The relaxed crystal is itself among the listed phases, one from the Materials Project, and the Materials Project or the COD lists a sample in its space group.", "No lower state came from starting with parallel spins.", "Its Fermi level lies about 0.2 eV below a gap of about 1.0 eV, with 1 hole between them for every 15 atoms."]}, "run_times": {"relaxation_and_ground_state": ["The learned potential PET-OMat, first guess at the structure, which DFT may not use (15 atoms): 10 s on 4 vCPUs (AMD EPYC).", "Our DFT code, r²SCAN single point, 5 runs (15 atoms): from 11 s (108 k-points, light settings) to 38 s (320 k-points) on 4 vCPUs, summing to 94 s.", "Our DFT code, r²SCAN relaxation (15 atoms, 128 k-points, 6 steps): 32 s on 4 vCPUs (Intel Xeon 6975P-C).", "Our DFT code, r²SCAN single point with band energies (15 atoms, 128 k-points, bands at 136 k-points): 91 s on 4 vCPUs (Intel Xeon Platinum 8259CL).", "Together these used 15 vCPU-minutes."]}}